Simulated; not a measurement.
{"formula": "CaCo2CP", "space_group": "Cmcm", "property": "Bader charges", "method": {"name": "r²SCAN, with Bader's analysis of the density", "program": "our DFT code", "known_error": "In our tests on over 100 crystals, our DFT code's and VASP's mean charges of an element differed by 0.01 e in the median, and by about 0.3 e at most, in perchlorates, where our DFT code's match a calculation with all the electrons."}, "notes": ["A Bader charge is not an oxidation state: in a salt it's usually smaller, and in an alloy it also counts how the atoms share the space.", "Our own script averages the atoms' charges, and gives any maximum of the density on a bond between two like atoms of a non-metal or metalloid to those atoms.", "Electrons between the atoms, as in an electride, count as an atom's unless the density has a maximum there.", "The remaining notes are on the crystal's structure and ground state.", "r²SCAN puts the magnetic metals Cr, Fe and Co too low in energy beside many of their compounds, so one that has been made can seem unstable, most of all where that element is among its competing phases."], "values": {"mean_charges_e": {"Ca": 1.38, "Co": 0.2, "C": -1.03, "P": -0.76}, "mean_basin_volumes_Å3": {"Ca": 11.2, "Co": 11.3, "C": 12.1, "P": 16.5}}, "structure": {"cell": {"a": 3.711, "b": 10.261, "c": 6.547}, "sites": [["Ca", "4c", 0, 0.4514, 0.25], ["Co", "8f", 0, 0.1644, 0.0546], ["C", "4a", 0, 0, 0], ["P", "4c", 0, 0.731, 0.25]], "relaxed_in": "r²SCAN", "starting_structure": "a calculated one from the Alexandria database"}, "ground_state": {"method": "r²SCAN", "program": "our DFT code", "energy_above_hull_meV_per_atom": 120, "magnetic_order": "none"}, "run_times": {"this_property": ["Our DFT code, r²SCAN single point with Bader charges (10 atoms, 750 k-points): 40 s on 4 vCPUs (AMD EPYC)."]}}